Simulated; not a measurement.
{"formula": "Zr2Ni", "space_group": "I4/mcm", "property": "surface energy and work function", "of": {"face": "(1 1 0)", "terminations": ["Zr, with 2 Ni at 0.78 Å beneath it as cut", "2 Zr, with Zr at 1.50 Å beneath it as cut"]}, "method": {"name": "r²SCAN on a slab", "program": "dft", "known_error": "In our r²SCAN tests, work functions were 0.2 eV too low on average and up to 0.7 (37 faces of 16 crystals), and five elements' mean surface energies within 21% of measurement; compounds' are untested."}, "notes": ["The slab has no spin, so any moment that Ni would take up at the face is left out.", "The surface stress is rough: in our test on one face of a metal, it went from 0.8 to 1.9 N/m with the mesh and the thickness.", "The cut breaks 37.5 Zr–Zr (3.01 to 3.42 Å) and 16.7 Zr–Ni (2.75 Å) bonds per nm², for the two new faces together.", "The slab's two sides differ, so its energy and stress are their means, and any pair of numbers is in the order of the terminations.", "The slab is bare and stoichiometric. A learned potential (PET-OMat) chose its cut and starting positions, from which r²SCAN relaxed it, with its middle held. A reconstruction may have been missed, and no other thickness was tried."], "structure": {"cell": {"a": 6.473, "c": 5.246}, "sites": [["Zr", "8h", 0.1644, 0.6644, 0], ["Ni", "4a", 0, 0, 0.25]], "relaxed_in": "r²SCAN", "starting_structure": "a measured one from the Crystallography Open Database", "slab": {"atoms": 18, "thickness_A": 13.7, "surface_cell": {"a": 5.25, "b": 5.28, "gamma": 60.2}}}, "values": {"mean_surface_energy_J_per_m2": 2.01, "work_function_eV": [3.53, 3.41], "mean_tensile_surface_stress_averaged_over_directions_N_per_m": 1.2, "outer_atoms_move_out_from_slab_middle_A": [{"Zr": -0.18}, {"Zr": -0.22}]}, "ground_state": {"method": "r²SCAN", "program": "dft", "energy_above_hull_meV_per_atom": 0, "magnetic_order": "none"}, "notes_on_the_results": {"notes": ["Another cut of this face gives 1.98 J/m²."]}, "run_times": {"this_property": ["The learned potential PET-OMat, first guess at the structure, which DFT may not use (6 atoms): 17 s on 4 vCPUs (Intel Xeon).", "The learned potential PET-OMat, screening and relaxations of candidate slabs, 3 runs (at most 112 atoms): from 28 s (1 face) to 79 s (13 faces) on 16 vCPUs (AMD EPYC), summing to 2.3 min.", "r²SCAN relaxation in a fixed cell, 4 runs (cell with vacuum): from 39 s (18 atoms, 49 k-points, 5 steps) to 1.9 min (30 atoms, 35 k-points, 5 steps) on 16 vCPUs, summing to 4.7 min.", "r²SCAN single point, 5 runs: from 56 s (12 atoms, 990 k-points) to 2.1 min (24 atoms, 121 k-points, cell with vacuum) on 16 vCPUs, summing to 7.8 min.", "r²SCAN single point, 3 runs (6 atoms): from 43 s (1,815 k-points) to 76 s (2,002 k-points) on 4 vCPUs (Intel Xeon), summing to 2.8 min.", "Together these used 4.1 vCPU-hours.", "These runs were for 4 cuts of its faces together."]}}